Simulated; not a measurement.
{"formula": "Rb4Ce3DyS8", "space_group": "R-3m", "property": "relaxed structure and formation energy", "method": {"name": "r²SCAN+rVV10", "program": "our DFT code", "known_error": "On compounds with a large volume per atom in our tests, it missed measured formation enthalpies by 0.06 eV per atom and volumes by 1.7% on average. Its competing phases and elements may have used any of our builds. Put on one zero, their energies agreed within 0.13 meV per atom in nine of ten, but about one magnetic run in fifty ended in another state."}, "notes": ["A learned potential took the relaxation's first steps, and DFT finished it. No distortion of lower symmetry was looked for, except any that an order of spins or orbitals brings, so the crystal may be unstable against one.", "The hull is built from a list of measured and predicted phases of these elements, in the same method. Most of those were relaxed by a learned potential and then loosely by DFT, which in a few left the potential's cell as it was.", "A label such as Rb1 counts that element's sites, in the structure's order.", "The formation energy is relative to bcc Rb, fcc Ce, hcp Dy (taken without spin, though weak 5d moments would lower that metal by about 20 meV per atom in r²SCAN with 4f frozen) and orthorhombic S₈.", "Our list of phases has no other structure of this formula, so none was compared.", "Dy is calculated as trivalent, with its 4f electrons held in the core, so their moment and levels are left out. Its PAW file is pslibrary's, regenerated with an added f projector that was set by agreement with VASP.", "Holding 4f in the core leaves false steps in formation energy from one lanthanide to the next. The energy above the hull mostly cancels these steps. r²SCAN leaves the 4f electron of trivalent Ce at the Fermi level, which can make an insulator a metal. A partly filled 4f shell has several states in r²SCAN, and a calculation can end in one that is up to 0.1 eV per atom above the lowest. A frozen 4f shell overstates the lanthanides' contraction. In our r²SCAN tests against measured cells, insulators' volumes were typically 2% too large with Pr or Nd and 1 to 2% too small with Dy to Tm, against 0.5% too large with Y, La or Lu.", "Beside the open 4f shell of trivalent Ce, Eu or Yb, the gap in r²SCAN+rVV10 usually opens at the 4f levels, and was 4 to 8 times too narrow in our tests on five oxides.", "r²SCAN+rVV10 can choose the wrong magnetic order, or give one to a crystal that really has none.", "The moment on Ce is the spin alone, without the orbital moment, which opposes the spin and is usually larger."], "caution": "Some of these results are doubtful; see the notes after them.", "values": {"formation_energy_eV_per_atom": -2.136, "energy_above_hull_meV_per_atom": 5, "band_gap_eV": 0.77, "density_g_per_cm3": 4.24, "volume_Å3_per_atom": 28.94, "magnetic_order_without_the_4f_moments_of_Dy": "ferrimagnetic", "kind_of_order_is_decided_in_this_method": false, "net_moment_without_the_4f_moments_of_Dy_μB_per_formula_unit": 1.0, "dimensions_of_bonding": 3, "is_polar": false, "nearest_neighbours_Å": {"Dy–S": 2.79, "Ce–S": 2.86, "Rb–S": 3.32}, "neighbours": {"Rb1": "6 S at 3.39 Å [RbS₆ octahedron, angles 79 to 101°]", "Rb2": "6 S (4 at 3.32 and 2 at 3.33 Å) [RbS₆ octahedron, angles 76 to 104°]", "Ce": "6 S (2 at 2.86 and 4 at 2.88 Å) [CeS₆ octahedron, angles 83 to 97°]", "Dy": "6 S at 2.79 Å [DyS₆ octahedron, angles 86 to 94°]", "S1": "3 Ce at 2.86 Å and 3 Rb at 3.33 Å", "S2": "1 Dy at 2.79 Å, 2 Ce at 2.88 Å and 3 Rb (2 at 3.32 and 1 at 3.39 Å)"}, "lowest_mixture_of_other_formulas": [{"formula": "RbCeS2", "space_group": "R-3m", "share_of_atoms": 0.75, "formation_energy_eV_per_atom": -2.128, "structure_is_from": "the Materials Project"}, {"formula": "RbDyS2", "space_group": "R-3m", "share_of_atoms": 0.25, "formation_energy_eV_per_atom": -2.182, "structure_is_from": "the Materials Project"}], "energy_above_that_mixture_meV_per_atom": 5}, "structure": {"cell": {"a": 8.382, "c": 22.824}, "sites": [["Rb", "3a", 0, 0, 0], ["Rb", "9e", 0.5, 0, 0], ["Ce", "9d", 0.5, 0, 0.5], ["Dy", "3b", 0, 0, 0.5], ["S", "6c", 0, 0, 0.2334], ["S", "18h", 0.1618, 0.8382, 0.5657]], "relaxed_in": "r²SCAN+rVV10", "before_relaxation": {"source": "a calculated one from the Alexandria database", "space_group": "R-3m", "cell": {"a": 8.414, "c": 23.038}, "sites": [["Rb", "3a", 0, 0, 0], ["Rb", "9e", 0.5, 0, 0], ["Ce", "9d", 0.5, 0, 0.5], ["Dy", "3b", 0, 0, 0.5], ["S", "6c", 0, 0, 0.2322], ["S", "18h", 0.1629, 0.8371, 0.5647]]}}, "notes_on_the_results": {"notes": ["Through its 6 S, Ce shares edges with 4 Ce and 2 Dy. Through its 6 S, Dy shares edges with 6 Ce. That count leaves out Rb.", "The magnetic order is undecided, since the states that were compared may fill their orbitals differently.", "Whether the band gap is direct is left open, since the calculated cell is nearly 4 copies of a smaller one, whose bands it folds together."]}, "run_times": {"relaxation_and_ground_state": ["The learned potential PET-OMat, first guess at the structure, which DFT may not use (16 atoms): 10 s on 4 vCPUs (AMD EPYC).", "Our DFT code, r²SCAN+rVV10 single point, 2 runs (16 atoms, spin-polarised): 2.7 min (3×3×3 k-mesh, light settings) and 5.4 min (25 k-points) on 4 vCPUs (Intel Xeon).", "Our DFT code, r²SCAN+rVV10 single point, 4 runs (16 atoms, spin-polarised): from 42 s (3×3×3 k-mesh, light settings) to 2.9 min (108 k-points) on 16 vCPUs (Intel Xeon), summing to 7.9 min.", "Our DFT code, r²SCAN+rVV10 relaxation (16 atoms, 50 k-points, spin-polarised, 5 steps): 3.8 min on 16 vCPUs (Intel Xeon).", "Our DFT code, r²SCAN+rVV10 single point, 2 runs (16 atoms, light settings): 13 s (3×3×3 k-mesh) and 30 s (32 k-points, spin-polarised) on 4 vCPUs (Intel Xeon).", "Our DFT code, r²SCAN+rVV10 single point, 2 runs (32 atoms, 16 k-points, spin-polarised, light settings): 25 to 29 s each on 16 vCPUs (Intel Xeon).", "Our DFT code, r²SCAN+rVV10 single point with band energies, 2 runs (16 atoms, 108 k-points, spin-polarised): 3.4 min (bands at 10 k-points) and 3.8 min (bands at 113 k-points) on 16 vCPUs (Intel Xeon).", "Together these used 5.9 vCPU-hours."]}}